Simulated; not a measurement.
{"material": "Pm-3m TiTc(100) on P-3m1 Zr₅Te₆(11-20)", "family": "joints between two conductors", "design": {"substrate": "Zr5Te6", "film": "TiTc", "fit": 1}, "method": "One abrupt interface between two stoichiometric slabs in vacuum, at 0 K, with the film strained to the substrate. Indices are on the axes of each space group's standard setting. Each crystal was relaxed beforehand in r²SCAN+rVV10 in VASP. The learned potential PET-MAD ranked its faces and endings, and with D3 chose the arrangement, and but for magnetic metals and some other magnets set the film's thinning and inner displacements and each slab's far face, which DFT holds as they are. r²SCAN+rVV10 in our DFT code (PAW, 480 eV, dipole correction) relaxed up to 6 Å on each side of the interface, and the same atoms of each slab alone, for up to three pairs of endings. The values are those of the pair with the highest work of separation less the cost of its two cuts, which is the potential's less what the bare slabs gain in DFT.", "check_against_measurements": {"summary": "The works were compared with published values for 30 pairs. The 6 pairs of solid elements, whose values rest on estimated surface energies, were 0.27 J/m² off (root mean square), but the 24 of a metal on a carbide, nitride or boride, mostly measured as liquid drops and then raised by 28% (the median by which the solid metals' calculated surface energies exceed their liquids' measured surface tensions), were 1.3 J/m² too high on average, and their differences hardly beat predicting none (1.15 against 1.26 J/m²). The work functions of 41 faces, nearly all of elements, were 0.31 eV off, and 0.11 eV too low on average. Works between other compounds, and the distance, are unchecked. About a fifth of the library was added after this comparison: most of its magnets, ordered alloys and semimetals, every crystal of over 24 atoms, and those with Pr, Nd or a noble gas.", "properties": {"work of separation": {"bar": "missed, with an error in a change of 1.18 J/m², against a bar of 0.45 and 1.44 for predicting no change", "least_change_taken_as_resolved": "1.45 J/m²"}, "contact potential": {"bar": "missed, with an error in a change of 0.41 eV, against a bar of 0.30 and 0.82 for predicting no change", "least_change_taken_as_resolved": "0.45 eV"}}}, "warnings": ["Only those faces of Zr₅Te₆ that have small cells were tried, so it may have one of lower energy.", "Nothing tests how far the two crystals would react in time, or whether this interface could be grown. Other faces, endings or oxygen contents can give very different values."], "caution": "Some of these results are doubtful; see the notes after them.", "substrate": {"formula": "Zr5Te6", "space_group": "P-3m1", "lattice_lengths_A": [11.77, 11.77, 7.124], "face": "(11-20)", "cells_in_the_ending": 1, "outer_planes_before_relaxing": "Zr₃Te₄, Zr₂Te₂ at 0.4 Å, Zr at 0.8 Å, Zr₃ at 2.1 Å", "on_the_relaxed_bare_face": "each element's outermost atom lies at a depth of 0.0 Å for Te and 0.6 Å for Zr", "bare_work_function_eV": 3.7}, "film": {"formula": "TiTc", "space_group": "Pm-3m", "lattice_lengths_A": [3.088, 3.088, 3.088], "face": "(100)", "cells_in_the_ending": 1, "outer_planes_before_relaxing": "Tc, Ti at 1.5 Å", "on_the_relaxed_bare_face": "each element's outermost atom lies at a depth of 0.0 Å for Tc and 1.4 Å for Ti", "note": "The lattice lengths are the unstrained crystal's, and the bare levels the strained film's.", "bare_work_function_eV": 4.28}, "fit": "15 cells of TiTc(100) on 1 of Zr₅Te₆(11-20), with [012] along [0001], in 145.2 Å² and 186 atoms; the film is strained by +3.2% and −1.6% in the plane and −0.3% along its normal", "values": {"work_of_separation_J_per_m2": 3.68, "shortest_distance_across_A": 2.52, "contact_potential_eV": 0.59}, "standard_errors": {}, "definitions": {"work_of_separation_J_per_m2": "The energy to part the interface into two relaxed slabs, with the film still strained.", "shortest_distance_across_A": "The shortest distance between an atom of the substrate and one of the film.", "contact_potential_eV": "The film's work function less the substrate's, on the bare faces that join."}, "search": ["the learned potential PET-MAD, with D3's dispersion, relaxed 64 placings of 4 pairs of endings, and has a work of separation of 3.68 J/m² for this one", "Zr₅Te₆ ends, before relaxing and in one cell of its face, in Zr₃Te₄, Zr₂Te₂ at 0.4 Å, Zr at 0.8 Å, Zr₃ at 2.1 Å", "TiTc ends, before relaxing and in one cell of its face, in Tc, Ti at 1.5 Å"], "other_endings": ["in the same DFT with Zr₅Te₆ ending in Zr₃Te₆, Zr₃Te₄ at 1.8 Å, Zr₂Te₂ at 2.0 Å, Zr at 2.4 Å, which ranks 0.97 J/m² behind: contact potential −0.14 eV and work of separation 2.72 J/m², with a bare work function of 4.42 eV for Zr₅Te₆ and Tc–Te nearest across (its joined cell's furthest atom, of Tc, moved 0.65 Å)", "in the same DFT with TiTc ending in Ti, Tc at 1.5 Å, which ranks 1.72 J/m² behind: contact potential −0.36 eV and work of separation 2.18 J/m², with a bare work function of 3.34 eV for TiTc and Ti–Zr nearest across (its joined cell's furthest atom, of Ti, moved 0.30 Å)"], "bonding": "shortest distance across 2.52 Å (Tc–Zr, the film's atom first); contacts within 1.17 times their covalent radii and 0.7 Å of both atoms' shortest: Tc–Zr 16.5 per nm² at 2.52–2.91 Å, Tc–Te 16.5 per nm² at 2.62–3.19 Å, Ti–Zr 4.1 per nm² at 3.08–3.23 Å, Ti–Te 2.8 per nm² at 3.16–3.26 Å", "structure": {"cell_A": [[7.124, 0.0, 0.0], [0.0, 20.387, 0.0], [0.0, 0.0, 35.84]], "symbols": "Zr Zr Zr Te Te Te Te Te Te Zr Zr Zr Te Te Te Te Te Te Zr Zr Zr Zr Zr Zr Te Te Te Te Te Te Zr Zr Zr Zr Zr Zr Te Te Te Te Te Te Zr Zr Zr Te Te Te Te Te Te Zr Zr Zr Zr Zr Zr Te Te Te Te Te Te Zr Zr Zr Ti Tc Ti Tc Ti Tc Ti Tc Ti Tc Ti Tc Ti Tc Ti Tc Ti Tc Ti Tc Ti Tc Ti Tc Ti Tc Ti Tc Ti Tc Ti Tc Ti Tc Ti Tc Ti Tc Ti Tc Ti Tc Ti Tc Ti Tc Ti Tc Ti Tc Ti Tc Ti Tc Ti Tc Ti Tc Ti Tc Ti Tc Ti Tc Ti Tc Ti Tc Ti Tc Ti Tc Ti Tc Ti Tc Ti Tc Ti Tc Ti Tc Ti Tc Ti Tc Ti Tc Ti Tc Ti Tc Ti Tc Ti Tc Ti Tc Ti Tc Ti Tc Ti Tc Ti Tc Ti Tc Ti Tc Ti Tc Ti Tc Ti Tc Ti Tc Ti Tc", "substrate_atoms": 66, "positions_from_the_learned_potential_A": [[0.0, 20.39, 7.33], [3.7, 6.74, 7.33], [3.43, 13.66, 7.33], [5.43, 2.26, 6.64], [1.71, 18.13, 6.64], [1.96, 4.54, 6.68], [5.17, 15.84, 6.68], [5.43, 8.99, 6.7], [1.71, 11.4, 6.71], [3.56, 10.17, 8.51], [7.03, 17.3, 8.62], [0.11, 3.09, 8.63], [4.96, 19.29, 8.73], [2.18, 1.1, 8.72], [5.82, 5.69, 8.76], [1.31, 14.7, 8.76], [5.46, 12.48, 8.75], [1.66, 7.9, 8.75], [3.47, 16.67, 8.85], [3.66, 3.72, 8.85], [0.0, 10.19, 9.0], [0.01, 0.01, 10.37], [3.49, 13.81, 10.52], [3.64, 6.59, 10.51], [1.74, 18.09, 10.79], [5.4, 2.31, 10.8], [1.62, 4.53, 10.81], [5.51, 15.87, 10.81], [1.99, 11.25, 10.81], [5.14, 9.14, 10.82], [7.11, 13.26, 11.02], [0.01, 7.13, 11.02], [3.57, 0.01, 11.14], [0.01, 10.22, 12.66], [3.64, 16.96, 12.73], [3.47, 3.25, 12.64], [5.08, 12.37, 12.79], [2.07, 8.06, 12.77], [1.69, 14.81, 12.73], [5.28, 5.66, 12.79], [5.6, 19.13, 12.74], [1.45, 1.24, 12.72], [3.55, 0.06, 14.33], [0.07, 6.94, 14.48], [7.07, 13.44, 14.56], [5.54, 9.2, 14.95], [1.97, 11.32, 14.6], [5.56, 16.0, 14.81], [1.76, 4.51, 14.74], [5.32, 2.36, 14.6], [1.82, 18.09, 14.61], [3.6, 6.85, 15.0], [3.54, 13.92, 14.77], [7.1, 20.38, 14.89], [0.45, 11.21, 17.1], [3.41, 3.47, 17.01], [3.56, 16.87, 16.96], [1.74, 7.59, 17.01], [5.03, 12.77, 17.02], [1.74, 14.34, 17.01], [5.31, 5.89, 17.0], [1.97, 0.73, 17.05], [4.99, 19.6, 17.03], [6.46, 2.24, 17.2], [0.46, 18.01, 17.14], [3.54, 10.06, 17.03], [0.61, 4.7, 29.2], [2.75, 5.38, 27.92], [0.61, 4.7, 26.28], [2.75, 5.38, 24.8], [0.61, 4.71, 23.26], [2.75, 5.38, 21.71], [0.63, 4.74, 20.17], [2.77, 5.51, 18.57], [2.04, 7.41, 29.2], [4.17, 8.1, 27.92], [2.03, 7.42, 26.28], [4.17, 8.1, 24.8], [2.04, 7.41, 23.26], [4.18, 8.1, 21.7], [2.09, 7.42, 20.21], [4.19, 7.97, 18.53], [4.89, 6.05, 29.2], [7.02, 6.74, 27.92], [4.88, 6.06, 26.28], [7.02, 6.74, 24.8], [4.88, 6.06, 23.26], [7.03, 6.74, 21.71], [4.86, 6.07, 20.21], [7.07, 6.74, 18.72], [0.61, 11.49, 29.2], [2.75, 12.17, 27.92], [0.61, 11.5, 26.28], [2.75, 12.17, 24.8], [0.6, 11.5, 23.26], [2.73, 12.18, 21.7], [0.58, 11.52, 20.21], [2.71, 12.21, 18.57], [3.46, 10.13, 29.2], [5.6, 10.81, 27.92], [3.46, 10.14, 26.28], [5.6, 10.82, 24.8], [3.46, 10.14, 23.26], [5.58, 10.8, 21.73], [3.44, 10.13, 20.2], [5.5, 10.76, 18.77], [6.31, 8.77, 29.2], [1.32, 9.46, 27.92], [6.31, 8.78, 26.28], [1.32, 9.46, 24.8], [6.31, 8.77, 23.25], [1.32, 9.46, 21.74], [6.31, 8.74, 20.15], [1.35, 9.49, 18.75], [2.04, 14.21, 29.2], [4.17, 14.89, 27.92], [2.03, 14.21, 26.28], [4.17, 14.89, 24.8], [2.03, 14.21, 23.25], [4.16, 14.89, 21.68], [2.04, 14.19, 20.17], [4.13, 14.82, 18.54], [4.89, 12.85, 29.2], [7.02, 13.53, 27.92], [4.88, 12.85, 26.28], [7.02, 13.53, 24.8], [4.87, 12.86, 23.25], [7.0, 13.53, 21.7], [4.83, 12.85, 20.17], [6.98, 13.49, 18.64], [0.61, 18.29, 29.2], [2.75, 18.97, 27.92], [0.61, 18.29, 26.28], [2.75, 18.97, 24.8], [0.61, 18.29, 23.26], [2.75, 18.97, 21.71], [0.59, 18.31, 20.22], [2.75, 19.0, 18.6], [3.46, 16.93, 29.2], [5.6, 17.61, 27.92], [3.46, 16.93, 26.28], [5.6, 17.61, 24.8], [3.45, 16.93, 23.25], [5.59, 17.59, 21.73], [3.44, 16.92, 20.18], [5.51, 17.57, 18.76], [6.31, 15.57, 29.2], [1.32, 16.25, 27.92], [6.31, 15.57, 26.28], [1.32, 16.25, 24.8], [6.3, 15.56, 23.24], [1.31, 16.25, 21.73], [6.3, 15.52, 20.13], [1.35, 16.27, 18.72], [2.04, 0.62, 29.2], [4.17, 1.3, 27.92], [2.03, 0.62, 26.28], [4.17, 1.3, 24.8], [2.04, 0.62, 23.25], [4.18, 1.29, 21.72], [2.07, 0.61, 20.18], [4.2, 1.29, 18.6], [4.89, 19.65, 29.2], [7.02, 20.33, 27.92], [4.88, 19.65, 26.28], [7.02, 20.33, 24.8], [4.88, 19.65, 23.25], [7.03, 20.32, 21.71], [4.87, 19.65, 20.17], [7.04, 20.32, 18.6], [3.46, 3.34, 29.2], [5.6, 4.02, 27.92], [3.46, 3.34, 26.28], [5.6, 4.02, 24.8], [3.46, 3.34, 23.26], [5.6, 4.02, 21.75], [3.48, 3.35, 20.2], [5.58, 4.01, 18.78], [6.31, 1.98, 29.2], [1.32, 2.66, 27.92], [6.31, 1.98, 26.28], [1.32, 2.66, 24.8], [6.31, 1.97, 23.27], [1.33, 2.67, 21.74], [6.34, 1.95, 20.25], [1.43, 2.72, 18.78]], "relaxed_positions_A": [[0.0, 20.39, 7.33], [3.7, 6.74, 7.33], [3.43, 13.66, 7.33], [5.43, 2.26, 6.64], [1.71, 18.13, 6.64], [1.96, 4.54, 6.68], [5.17, 15.84, 6.68], [5.43, 8.99, 6.7], [1.71, 11.4, 6.71], [3.56, 10.17, 8.51], [7.03, 17.3, 8.62], [0.11, 3.09, 8.63], [4.96, 19.29, 8.73], [2.18, 1.1, 8.72], [5.82, 5.69, 8.76], [1.31, 14.7, 8.76], [5.46, 12.48, 8.75], [1.66, 7.9, 8.75], [3.47, 16.67, 8.85], [3.66, 3.72, 8.85], [0.0, 10.19, 9.0], [0.01, 0.01, 10.37], [3.49, 13.81, 10.52], [3.64, 6.59, 10.51], [1.74, 18.09, 10.79], [5.4, 2.31, 10.8], [1.62, 4.53, 10.81], [5.51, 15.87, 10.81], [1.99, 11.25, 10.81], [5.14, 9.14, 10.82], [7.11, 13.26, 11.02], [0.01, 7.13, 11.02], [3.57, 0.01, 11.14], [0.01, 10.21, 12.59], [3.64, 16.99, 12.75], [3.48, 3.28, 12.7], [5.05, 12.33, 12.75], [2.1, 8.06, 12.74], [1.7, 14.81, 12.72], [5.29, 5.67, 12.79], [5.62, 19.15, 12.74], [1.46, 1.22, 12.75], [3.57, 0.04, 14.34], [0.09, 6.96, 14.44], [7.06, 13.41, 14.48], [5.53, 9.18, 14.93], [1.93, 11.28, 14.62], [5.53, 15.95, 14.81], [1.7, 4.51, 14.77], [5.33, 2.35, 14.62], [1.82, 18.09, 14.64], [3.61, 6.8, 14.99], [3.49, 13.84, 14.74], [7.09, 20.37, 14.96], [0.5, 11.24, 17.16], [3.43, 3.53, 17.01], [3.57, 16.82, 17.0], [1.72, 7.62, 16.95], [5.03, 12.72, 16.96], [1.74, 14.33, 16.99], [5.39, 5.89, 16.93], [1.97, 0.78, 17.04], [5.01, 19.56, 17.02], [6.44, 2.26, 17.22], [0.47, 17.95, 17.17], [3.57, 10.02, 17.03], [0.62, 4.69, 29.23], [2.75, 5.37, 27.96], [0.62, 4.69, 26.32], [2.75, 5.37, 24.83], [0.61, 4.7, 23.3], [2.76, 5.39, 21.75], [0.62, 4.76, 20.27], [2.68, 5.55, 18.59], [2.05, 7.41, 29.23], [4.18, 8.09, 27.96], [2.04, 7.41, 26.32], [4.18, 8.09, 24.83], [2.04, 7.42, 23.29], [4.19, 8.08, 21.74], [2.08, 7.42, 20.26], [4.25, 7.91, 18.55], [4.89, 6.05, 29.23], [7.03, 6.73, 27.96], [4.89, 6.05, 26.32], [7.03, 6.73, 24.83], [4.89, 6.05, 23.29], [7.03, 6.74, 21.77], [4.88, 6.06, 20.25], [7.1, 6.72, 18.77], [0.62, 11.49, 29.23], [2.75, 12.17, 27.96], [0.62, 11.49, 26.32], [2.75, 12.17, 24.83], [0.6, 11.5, 23.3], [2.73, 12.18, 21.74], [0.58, 11.52, 20.27], [2.71, 12.22, 18.58], [3.47, 10.13, 29.23], [5.6, 10.81, 27.96], [3.46, 10.13, 26.32], [5.6, 10.81, 24.83], [3.47, 10.14, 23.29], [5.59, 10.8, 21.76], [3.46, 10.12, 20.23], [5.53, 10.72, 18.79], [6.32, 8.77, 29.23], [1.33, 9.45, 27.96], [6.31, 8.77, 26.32], [1.33, 9.45, 24.83], [6.32, 8.77, 23.29], [1.33, 9.47, 21.78], [6.32, 8.72, 20.24], [1.35, 9.46, 18.79], [2.05, 14.2, 29.23], [4.18, 14.89, 27.96], [2.04, 14.21, 26.32], [4.18, 14.89, 24.83], [2.04, 14.21, 23.28], [4.16, 14.88, 21.73], [2.03, 14.2, 20.23], [4.22, 14.77, 18.58], [4.89, 12.85, 29.23], [7.03, 13.53, 27.96], [4.89, 12.85, 26.32], [7.03, 13.53, 24.83], [4.88, 12.85, 23.27], [7.0, 13.53, 21.75], [4.84, 12.84, 20.22], [6.95, 13.51, 18.69], [0.62, 18.28, 29.23], [2.75, 18.96, 27.96], [0.62, 18.29, 26.32], [2.75, 18.97, 24.83], [0.61, 18.29, 23.29], [2.76, 18.97, 21.73], [0.61, 18.3, 20.26], [2.74, 18.98, 18.59], [3.47, 16.92, 29.23], [5.6, 17.61, 27.96], [3.46, 16.93, 26.32], [5.6, 17.61, 24.83], [3.47, 16.93, 23.28], [5.6, 17.6, 21.76], [3.46, 16.92, 20.22], [5.53, 17.52, 18.78], [6.32, 15.56, 29.23], [1.33, 16.25, 27.96], [6.31, 15.57, 26.32], [1.33, 16.25, 24.83], [6.32, 15.56, 23.28], [1.33, 16.25, 21.77], [6.28, 15.52, 20.24], [1.35, 16.22, 18.77], [2.05, 0.61, 29.23], [4.18, 1.3, 27.96], [2.04, 0.62, 26.32], [4.18, 1.3, 24.83], [2.05, 0.61, 23.26], [4.18, 1.29, 21.74], [2.06, 0.62, 20.2], [4.2, 1.31, 18.6], [4.89, 19.64, 29.23], [7.03, 20.32, 27.96], [4.89, 19.64, 26.32], [7.03, 20.32, 24.83], [4.88, 19.65, 23.27], [7.03, 20.32, 21.74], [4.88, 19.65, 20.2], [7.05, 20.32, 18.63], [3.47, 3.33, 29.23], [5.6, 4.01, 27.96], [3.46, 3.34, 26.32], [5.6, 4.02, 24.83], [3.46, 3.33, 23.29], [5.6, 4.01, 21.79], [3.47, 3.36, 20.23], [5.6, 4.06, 18.81], [6.32, 1.97, 29.23], [1.33, 2.66, 27.96], [6.31, 1.98, 26.32], [1.33, 2.66, 24.83], [6.32, 1.96, 23.29], [1.34, 2.66, 21.76], [6.33, 1.97, 20.29], [1.42, 2.79, 18.79]], "largest_force_eV_per_A": 0.022}, "notes_on_the_results": {"warnings": ["The joined cell has rearranged, moving an atom of Zr in Zr₅Te₆ by 1.5 Å, and another search could end elsewhere."]}, "run_times": ["structure search with the learned potential PET-MAD and D3 (186 atoms): 412 s on 16 vCPUs (Intel Xeon).", "r²SCAN+rVV10 relaxation of a slab in our DFT code, 7 runs (66 to 186 atoms): 152 to 2,325 s each on 16 vCPUs (Intel Xeon).", "r²SCAN+rVV10 single point of a slab in our DFT code, 3 runs (186 atoms): 364 to 475 s each on 60 vCPUs (AMD EPYC, Intel Xeon).", "r²SCAN+rVV10 single point of a slab in our DFT code, 4 runs (66 to 120 atoms): 97 to 496 s each on 16 vCPUs (AMD EPYC, Intel Xeon)."]}